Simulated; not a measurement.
{"series": "N2H4* → NH2NH* + H*, on the clean faces of conductors", "what_changes": "the face", "about": "These values are gathered from the members' own records, and the series may have further members that aren't given here. A pair of members is compared in the methods that have both. The methods disagree on it if two put it in opposite orders, each by more than any stated margin, and it's otherwise too close to tell if one is within that margin. Signs are counted likewise. A percentage is null where the mean size is within the margin. Agreement between methods doesn't show that they're right.", "quantities": [{"quantity": "the reaction's energy, in eV", "methods_and_checks": ["Plane-wave PAW DFT. rev-vdW-DF2 made the structures and vibrations, from starts that learned potentials proposed, and r²SCAN+rVV10, optB88-vdW and RPBE are single points on those structures. optB88-vdW is close kin to rev-vdW-DF2, so their agreement shows little, and RPBE has no dispersion, so it binds large fragments too weakly. A star marks what is adsorbed. Each fragment is alone in its cell on a clean face, where a film that grows is crowded and rough. Energies are electronic, with no zero-point energy unless they say so. Against 9 binding energies of H, O and small molecules on Ru, Rh and Ir, derived from measurements, the mean absolute error was 0.33 eV (29% of the mean size) in rev-vdW-DF2, 0.49 (43%) in r²SCAN+rVV10, 0.33 (29%) in optB88-vdW and 0.29 (25%) in RPBE. In rev-vdW-DF2, all of them were too strong. RPBE's error is mostly that of NH₃ and two alkanes, which it binds too weakly or not at all. In rev-vdW-DF2, 7 differences between them of over 0.2 eV (0.61 on average) were 25% off, and 100% had the right sign. So rev-vdW-DF2 missed our pass mark (0.2 eV and 25%, with differences under 50% off and 85% right in sign). Trends between faces are barely tested. No measured case had a halogen, a precursor or a large ligand, or was on Mo or a compound."], "members": [{"member": "Cu(111)", "rev-vdW-DF2": 0.06, "r²SCAN+rVV10": -0.19, "optB88-vdW": 0.12, "RPBE": 0.42}, {"member": "HfN(100)", "rev-vdW-DF2": -0.71, "r²SCAN+rVV10": -1.02, "optB88-vdW": -0.89, "RPBE": -0.9}, {"member": "Ir(100)", "rev-vdW-DF2": -0.38, "r²SCAN+rVV10": -0.48, "optB88-vdW": -0.36, "RPBE": -0.25}, {"member": "Ir(111)", "rev-vdW-DF2": -0.33, "r²SCAN+rVV10": -0.4, "optB88-vdW": -0.3, "RPBE": -0.24}, {"member": "Ir(211)", "rev-vdW-DF2": -0.53, "r²SCAN+rVV10": -0.63, "optB88-vdW": -0.48, "RPBE": -0.38}, {"member": "Mo(110)", "rev-vdW-DF2": -1.25, "r²SCAN+rVV10": -1.34, "optB88-vdW": -1.24, "RPBE": -1.12}, {"member": "Mo(111)", "rev-vdW-DF2": -1.15, "r²SCAN+rVV10": -1.28, "optB88-vdW": -1.17, "RPBE": -1.06}, {"member": "Mo(321)", "rev-vdW-DF2": -1.14, "r²SCAN+rVV10": -1.24, "optB88-vdW": -1.15, "RPBE": -1.03}, {"member": "Ni(111)", "rev-vdW-DF2": -0.51, "r²SCAN+rVV10": -0.64, "optB88-vdW": -0.47, "RPBE": -0.36}, {"member": "Pt(111)", "rev-vdW-DF2": -0.03, "r²SCAN+rVV10": -0.27, "optB88-vdW": 0.11, "RPBE": 0.37}, {"member": "Rh(100)", "rev-vdW-DF2": -0.39, "r²SCAN+rVV10": -0.5, "optB88-vdW": -0.36, "RPBE": -0.23}, {"member": "Rh(111)", "rev-vdW-DF2": -0.4, "r²SCAN+rVV10": -0.5, "optB88-vdW": -0.35, "RPBE": -0.28}, {"member": "Rh(211)", "rev-vdW-DF2": -0.37, "r²SCAN+rVV10": -0.46, "optB88-vdW": -0.33, "RPBE": -0.22}, {"member": "Ru(0001)", "rev-vdW-DF2": -0.74, "r²SCAN+rVV10": -0.81, "optB88-vdW": -0.68, "RPBE": -0.61}, {"member": "Ru(10-11)", "rev-vdW-DF2": -0.89, "r²SCAN+rVV10": -1.0, "optB88-vdW": -0.81, "RPBE": -0.71}, {"member": "Ru(10-15)", "rev-vdW-DF2": -0.56, "r²SCAN+rVV10": -0.62, "optB88-vdW": -0.52, "RPBE": -0.41}, {"member": "TiN(100)", "rev-vdW-DF2": 0.39, "r²SCAN+rVV10": 0.16, "optB88-vdW": 0.26, "RPBE": 0.3}, {"member": "W(110)", "rev-vdW-DF2": -1.33, "r²SCAN+rVV10": -1.48, "optB88-vdW": -1.3, "RPBE": -1.22}, {"member": "β-Mo₂N(001)", "rev-vdW-DF2": -0.65, "r²SCAN+rVV10": -0.67, "optB88-vdW": -0.63, "RPBE": -0.48}, {"member": "ε-TaN(10-11)", "rev-vdW-DF2": -1.47, "r²SCAN+rVV10": -1.53, "optB88-vdW": -1.49, "RPBE": -1.29}], "agreement": {"margin": 0.05, "all methods but RPBE": {"on_each_member's_sign": {"agree": 18, "disagree": 2}, "on_each_pair's_order": {"agree": 169, "disagree": 1, "too_close_to_tell": 20}}, "all methods": {"on_each_member's_sign": {"agree": 18, "disagree": 2}, "on_each_pair's_order": {"agree": 166, "disagree": 3, "too_close_to_tell": 21}}, "r²SCAN+rVV10 against rev-vdW-DF2": {"on_each_member's_sign": {"agree": 18, "disagree": 1, "too_close_to_tell": 1}, "on_each_pair's_order": {"agree": 172, "disagree": 0, "too_close_to_tell": 18}, "mean_difference": -0.126, "mean_absolute_difference_as_percent_of_the_mean_size": 19.0, "mean_absolute_difference_in_changes_between_members_as_percent_of_their_mean_size": 14.3}, "optB88-vdW against rev-vdW-DF2": {"on_each_member's_sign": {"agree": 19, "disagree": 0, "too_close_to_tell": 1}, "on_each_pair's_order": {"agree": 173, "disagree": 1, "too_close_to_tell": 16}, "mean_difference": 0.017, "mean_absolute_difference_as_percent_of_the_mean_size": 8.0, "mean_absolute_difference_in_changes_between_members_as_percent_of_their_mean_size": 12.5}, "RPBE against rev-vdW-DF2": {"on_each_member's_sign": {"agree": 19, "disagree": 0, "too_close_to_tell": 1}, "on_each_pair's_order": {"agree": 171, "disagree": 3, "too_close_to_tell": 16}, "mean_difference": 0.134, "mean_absolute_difference_as_percent_of_the_mean_size": 24.4, "mean_absolute_difference_in_changes_between_members_as_percent_of_their_mean_size": 21.7}}}, {"quantity": "the barrier, as the rise from the reactants to the highest of them, the top and the products, in eV", "methods_and_checks": ["Plane-wave PAW DFT. rev-vdW-DF2 made the structures and vibrations, from starts that learned potentials proposed, and r²SCAN+rVV10, optB88-vdW and RPBE are single points on those structures. optB88-vdW is close kin to rev-vdW-DF2, so their agreement shows little, and RPBE has no dispersion, so it binds large fragments too weakly. A star marks what is adsorbed. Each fragment is alone in its cell on a clean face, where a film that grows is crowded and rough. Energies are electronic, with no zero-point energy unless they say so. Against 15 barriers of small molecules on Ru, Rh, Ir and NiAl, derived from measurements (three are those of functionals that match molecular beams, one of them RPBE), the mean absolute error was 0.41 eV (46% of the mean size) in rev-vdW-DF2, 0.50 (55%) in r²SCAN+rVV10, 0.35 (39%) in optB88-vdW and 0.16 (18%) in RPBE. On average rev-vdW-DF2 put the 7 from the gas 0.56 eV (77%) too low, the 5 splittings on the surface 0.29 eV (31%) too low and the 3 recombinations 0.28 eV (22%) too high. In rev-vdW-DF2, 29 differences between them of over 0.2 eV (0.87 on average) were 58% off, and 86% had the right sign. So rev-vdW-DF2 missed our pass mark (0.2 eV and 25%, with differences under 50% off and 85% right in sign). RPBE met it. Trends between faces are barely tested. No measured case had a halogen, a precursor or a large ligand, or was on Mo or a silicide."], "members": [{"member": "Cu(111)", "rev-vdW-DF2": 1.27, "r²SCAN+rVV10": 1.21, "optB88-vdW": 1.34, "RPBE": 1.52}, {"member": "HfN(100)", "rev-vdW-DF2": 0.67, "r²SCAN+rVV10": 0.65, "optB88-vdW": 0.71, "RPBE": 0.72}, {"member": "Ir(100)", "rev-vdW-DF2": 0.66, "r²SCAN+rVV10": 0.71, "optB88-vdW": 0.69, "RPBE": 0.7}, {"member": "Ir(111)", "rev-vdW-DF2": 0.69, "r²SCAN+rVV10": 0.74, "optB88-vdW": 0.71, "RPBE": 0.72}, {"member": "Ir(211)", "rev-vdW-DF2": 0.66, "r²SCAN+rVV10": 0.7, "optB88-vdW": 0.7, "RPBE": 0.75}, {"member": "Mo(110)", "rev-vdW-DF2": 0.58, "r²SCAN+rVV10": 0.59, "optB88-vdW": 0.63, "RPBE": 0.69}, {"member": "Mo(111)", "rev-vdW-DF2": 0.46, "r²SCAN+rVV10": 0.47, "optB88-vdW": 0.5, "RPBE": 0.57}, {"member": "Mo(321)", "rev-vdW-DF2": 0.6, "r²SCAN+rVV10": 0.65, "optB88-vdW": 0.66, "RPBE": 0.81}, {"member": "Ni(111)", "rev-vdW-DF2": 0.92, "r²SCAN+rVV10": 1.0, "optB88-vdW": 0.96, "RPBE": 0.99}, {"member": "Pt(111)", "rev-vdW-DF2": 0.79, "r²SCAN+rVV10": 0.74, "optB88-vdW": 0.86, "RPBE": 1.05}, {"member": "Rh(100)", "rev-vdW-DF2": 0.78, "r²SCAN+rVV10": 0.8, "optB88-vdW": 0.82, "RPBE": 0.87}, {"member": "Rh(111)", "rev-vdW-DF2": 0.83, "r²SCAN+rVV10": 0.88, "optB88-vdW": 0.86, "RPBE": 0.88}, {"member": "Rh(211)", "rev-vdW-DF2": 0.73, "r²SCAN+rVV10": 0.77, "optB88-vdW": 0.77, "RPBE": 0.85}, {"member": "Ru(0001)", "rev-vdW-DF2": 0.86, "r²SCAN+rVV10": 0.93, "optB88-vdW": 0.9, "RPBE": 0.92}, {"member": "Ru(10-11)", "rev-vdW-DF2": 0.73, "r²SCAN+rVV10": 0.77, "optB88-vdW": 0.78, "RPBE": 0.85}, {"member": "Ru(10-15)", "rev-vdW-DF2": 0.68, "r²SCAN+rVV10": 0.74, "optB88-vdW": 0.71, "RPBE": 0.81}, {"member": "TiN(100)", "rev-vdW-DF2": 0.71, "r²SCAN+rVV10": 0.67, "optB88-vdW": 0.73, "RPBE": 0.76}, {"member": "W(110)", "rev-vdW-DF2": 0.58, "r²SCAN+rVV10": 0.61, "optB88-vdW": 0.62, "RPBE": 0.62}, {"member": "β-Mo₂N(001)", "rev-vdW-DF2": 0.57, "r²SCAN+rVV10": 0.61, "optB88-vdW": 0.61, "RPBE": 0.67}, {"member": "ε-TaN(10-11)", "rev-vdW-DF2": 0.51, "r²SCAN+rVV10": 0.54, "optB88-vdW": 0.53, "RPBE": 0.5}], "agreement": {"margin": 0.05, "all methods but RPBE": {"on_each_member's_sign": {"agree": 20, "disagree": 0}, "on_each_pair's_order": {"agree": 139, "disagree": 0, "too_close_to_tell": 51}}, "all methods": {"on_each_member's_sign": {"agree": 20, "disagree": 0}, "on_each_pair's_order": {"agree": 127, "disagree": 9, "too_close_to_tell": 54}}, "r²SCAN+rVV10 against rev-vdW-DF2": {"on_each_member's_sign": {"agree": 20, "disagree": 0}, "on_each_pair's_order": {"agree": 143, "disagree": 0, "too_close_to_tell": 47}, "mean_difference": 0.025, "mean_absolute_difference_as_percent_of_the_mean_size": 5.9, "mean_absolute_difference_in_changes_between_members_as_percent_of_their_mean_size": 23.5}, "optB88-vdW against rev-vdW-DF2": {"on_each_member's_sign": {"agree": 20, "disagree": 0}, "on_each_pair's_order": {"agree": 149, "disagree": 0, "too_close_to_tell": 41}, "mean_difference": 0.0405, "mean_absolute_difference_as_percent_of_the_mean_size": 5.7, "mean_absolute_difference_in_changes_between_members_as_percent_of_their_mean_size": 8.5}, "RPBE against rev-vdW-DF2": {"on_each_member's_sign": {"agree": 20, "disagree": 0}, "on_each_pair's_order": {"agree": 135, "disagree": 6, "too_close_to_tell": 49}, "mean_difference": 0.0985, "mean_absolute_difference_as_percent_of_the_mean_size": 13.9, "mean_absolute_difference_in_changes_between_members_as_percent_of_their_mean_size": 42.3}}}]}